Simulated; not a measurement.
{"formula": "CsCeAgSe3", "space_group": "P2_1/m", "property": "refractive index and optical absorption", "method": {"name": "r²SCAN+rVV10 by independent particles, moved to HSE06's gap, without excitons, local fields, phonons or spin–orbit coupling", "program": "dft", "known_error": "In our tests on 54 crystals with direct gaps over 1.2 eV, it missed the refractive index measured below the gap by 3% on average, while Abbe numbers were about a quarter too high, and absorption near the edge was often only half the measured."}, "notes": ["The onsets share the error of HSE06's gap. In our three tests on gaps that end in an empty f level, HSE06 without spin–orbit coupling lay 0 to 1.1 eV above the measured optical gap.", "Coordinates of k are in the reciprocal axes of the conventional cell.", "The remaining notes are on the crystal's structure and ground state.", "r²SCAN leaves the 4f electron of trivalent Ce at the Fermi level, which can make an insulator a metal. A partly filled 4f shell has several states in r²SCAN, and a calculation can end in one that is up to 0.1 eV per atom above the lowest.", "r²SCAN+rVV10 puts Cu's and Ag's filled d levels too high, so such a compound's gap is typically 0.6 to 1.1 eV too narrow, and can close."], "caution": "Some of these results are doubtful; see the notes after them.", "values": {"refractive_index_at_long_wavelengths": 2.57, "electronic_permittivity": 6.6, "refractive_index_at_589_nm": 2.92, "refractive_index_at_589_nm_by_polarisation": {"at 31° from c": 2.54, "at 52° from a": 3.12, "along b": 3.1}, "birefringence_at_long_wavelengths": 0.431, "birefringence_at_589_nm": 0.579, "abbe_number": null, "onset_of_direct_absorption_at_1_per_μm_eV": 1.23, "onset_above_band_gap_eV": 0.08, "onset_of_direct_absorption_at_10_per_μm_eV": 1.97, "direct_absorption_at_589_nm_per_μm": 9.6, "efficiency_of_an_ideal_solar_cell_0.5_μm_thick_by_direct_absorption_percent": 28.3}, "structure": {"cell": {"a": 9.27, "b": 4.3, "c": 10.144, "beta": 110.37}, "sites": [["Cs", "2e", 0.2257, 0.25, 0.2625], ["Ag", "2e", 0.0775, 0.25, 0.5967], ["Ce", "2e", 0.6866, 0.25, 0.1552], ["Se", "2e", 0.1199, 0.25, 0.8692], ["Se", "2e", 0.5273, 0.25, 0.8543], ["Se", "2e", 0.7688, 0.25, 0.447]], "relaxed_in": "r²SCAN+rVV10", "starting_structure": "a calculated one from the Alexandria database"}, "ground_state": {"method": "r²SCAN+rVV10", "program": "dft", "energy_above_hull_meV_per_atom": 37, "magnetic_order": "none"}, "notes_on_the_results": {"notes": ["Every transition is moved up by 0.79 eV, which makes the least direct gap 1.23 eV, as in HSE06. The band gap in HSE06 is 1.15 eV, and without phonons nothing is absorbed between the two.", "The transition across r²SCAN+rVV10's least direct gap, at a point near k = (0.05, 0, 0.25), is weak: its Kane energy 2|p|²/m is 0.01 eV, as a mean over polarisations. The first transition at that point whose mean Kane energy is 1 eV or more lies 2.89 eV higher.", "Some polarisation reaches 1 per μm at 1.23 eV, and at 1.83 eV all of them do, a spread of 0.60 eV. The first polarisation lies along b and the last at 26° from a, 90° apart. In between, the strongest absorption falls back to 1.2 per μm, at 1.35 eV.", "Up to 8 eV, the mean ε₂, smoothed by 0.1 eV, has peaks of 4.6 at 2.5 eV, 5.5 at 4.5 eV and 6.0 at 7.2 eV.", "Light of 589 nm lies above the direct gap, so the index there is the real part of a complex one, which we haven't tested and which can change fast with the wavelength. The mean index doesn't rise from 656 nm to 486, where it is 2.92 and 2.59, so it has no Abbe number.", "Sunlight (AM1.5G) offers 42.4 mA/cm² above the band gap of 1.15 eV, of which a film 500 nm thick on a mirror, with no reflection at its front, absorbs 36.0 by direct transitions. With only the radiative loss of a perfect absorber with that gap, a film's efficiency would be 28.3%. That is as uncertain as the absorption near the edge.", "The shift exceeds the gap that it corrects, so the strength of the absorption near the edge is uncertain. r²SCAN+rVV10 misplaces the f levels of Ce, so the transitions from or to them are unreliable.", "Spin–orbit coupling, which is left out, narrows the least direct gap by 0.14 eV, and may move the onsets by as much.", "The remaining notes are on the crystal's structure and ground state.", "The crystal lies 37 meV per atom above another structure of this formula, one built by analogy with a form of CsAgUSe₃, in space group Cmcm.", "Its Ce comes out tetravalent, with no moment, which is doubtful in a compound without N, O, F or Cl: in our tests Ce was trivalent in all 30 such compounds that had a gap and a measured structure, though most of their formulas ask for that. So the real crystal, if it exists, may have moments on Ce, and then a narrower gap or none, whatever the method's usual error."]}, "run_times": {"this_property": ["HSE06 single point with band energies (12 atoms, 48 k-points, bands at 8 k-points): 3.5 min on 32 vCPUs (Intel Xeon).", "r²SCAN+rVV10 single point with independent-particle optics (12 atoms, 80 k-points, 178 bands, k·p interpolation between the k-points): 4.3 min on 4 vCPUs (Intel Xeon).", "r²SCAN+rVV10 single point with independent-particle optics (12 atoms, 80 k-points, 1 k-point for the optics, 41 empty bands): 23 s on 16 vCPUs (Intel Xeon).", "Together these used 2.3 vCPU-hours."]}}